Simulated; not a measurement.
{"formula": "SrCa2O3", "space_group": "P-3m1", "property": "point defect", "of": {"defect": "Li on Ca's site"}, "method": {"name": "r²SCAN supercell at one k-point, searched from several starting structures in PBEsol, corrected for its size, and set against HSE06's band edges", "program": "VASP 6.6.1, with our DFT code for the band edges and the permittivity, and pydefect 0.10.1 for the correction", "known_error": "Twenty-four acceptors' levels were 0.26 eV from measured ones on average, and mostly too deep, and localised holes were up to 0.8 eV too deep; formation energies were 0.5 eV off for Schottky and Frenkel pairs, nearly all in halides, and a like calculation of neutral oxygen vacancies was 0.8 eV off."}, "notes": ["Charges from +1 to −1 were calculated, in a supercell of 54 atoms whose images lie 10.4 Å apart. There, at one mean-value k-point, away from Γ, VASP relaxed eleven defect structures with PBEsol, and then, with r²SCAN, the best at each charge that the defect held. A relaxation stops, often at its first step in the second functional, once it is predicted to gain under 4 meV more in the first or 8 meV in the second, and that gain is counted. One that runs out of steps may have up to 50 meV left. The size correction (after Kumagai and Oba) uses a static permittivity of 15.2 to 15.3 by axis.", "The remaining notes are on the crystal's structure and ground state.", "The gap in r²SCAN is typically 20 to 30% too narrow, by our tests."], "caution": "Some of these results are doubtful; see the notes after them.", "structure": {"cell": {"a": 3.474, "c": 8.536}, "sites": [["Sr", "1a", 0, 0, 0], ["Ca", "2d", "1/3", "2/3", 0.3401], ["O", "1b", 0, 0, 0.5], ["O", "2d", "1/3", "2/3", 0.8198]], "relaxed_in": "r²SCAN", "starting_structure": "a calculated one from the Open Quantum Materials Database"}, "values": {"host_band_gap_eV": 5.0, "stable_charges": [0, -1], "further_charges_may_be_stable": true, "transition_levels": [{"charges": "0/-1", "above_valence_band_eV": 0.99, "below_conduction_band_eV": 4.01, "kind": "hole localised at the defect"}], "formation_energy_with_fermi_level_at_valence_band_top_eV": {"+1": 2.18, "0": 1.67, "-1": 2.66}, "formation_energy_with_fermi_level_in_mid_gap_eV": 0.16, "growth_for_these_energies": {"favours_the_defect": "most", "chemical_potentials_from_elements_at_0_K_eV": {"Li": -2.42, "Ca": -5.34}, "in_equilibrium_with": ["the phases into which the crystal would decompose, in its place", "O₂ gas at 1000 K and 1 bar", "solid CaO from the Materials Project", "solid Li₂O from the Materials Project"]}, "unpaired_electrons": {"0": 1, "-1": 0}, "capture_of_a_carrier": {"charge_before": 0, "captures": "electron", "zero_phonon_line_eV": 4.01, "relaxation_energy_eV": 0.99, "mean_phonon_energy_meV": 50, "huang_rhys_factor": 20.0, "classical_barrier_to_nonradiative_capture_eV": 2.29, "emission_peak_if_radiative_eV": 3.02, "emission_width_at_300_K_eV": 0.61}}, "ground_state": {"method": "r²SCAN", "program": "our DFT code", "energy_above_hull_meV_per_atom": 25, "magnetic_order": "none"}, "notes_on_the_results": {"notes": ["Aligned by the mean electrostatic potential, HSE06's valence-band top lies 0.73 eV below r²SCAN's, and its conduction-band bottom 0.35 eV above r²SCAN's, whose gap is 3.92 eV with the supercell's settings. Unless it is said below, a deep level stays put while those edges move, so its depth changes by that edge's shift.", "At the level (0/−1) the hole is localised on a single O (one with 5 Ca neighbours). Its energy is taken from the orbital that it empties, in the distorted cell with that orbital filled, since r²SCAN would spread it out, and moves with the valence-band top from r²SCAN to HSE06. It isn't known whether the defect can turn positive, since no starting structure put a second hole into the first one's distortion.", "At a charge of −1, it has 4 O at 2.20 to 2.59 Å, where Ca had 6 O at 2.43 Å (of which 2 O are now 2.82 to 2.84 Å away), and lies 0.4 Å off the site. At a charge of 0 the defect has the localised hole. 78% of its orbital is on one O. The O's 5 bonds to Ca, of 2.36 to 2.41 Å, lengthen by between 0.07 and 0.09 Å. Farther out, one Li at 2.48 Å moves most, by 0.44 Å outwards.", "At a charge of +1 it or the atoms near it can rearrange, but the best such structure that was found misses being stable by 0.51 eV where it comes nearest: it has 4 O at 2.01 to 2.25 Å, where Ca had 6 O at 2.43 Å (of which 2 O are now 2.63 Å away), and lies 0.4 Å off the site, and 2 O atoms have moved 0.9 to 1.0 Å towards the defect's site, and two O have formed a bond of 1.55 Å.", "These energies put the crystal 25 meV per atom above its competing phases of other formulas, which is within the functional's error, so it is taken as level with them, which narrows the chemical potentials' range or fixes them.", "At a charge of 0 the defect can capture an electron from the conduction-band bottom, which frees 4.01 eV. The atoms then move, by 1.9 amu^½ Å in mass-weighted distance, and give 0.99 eV to phonons, so the emission peaks at 3.02 eV. Of that relaxation, 0.46 eV is the correction for the cell's size, mostly for the ions' polarisation beyond it. The motion and its forces are only those within the cell. By the forces that set off that motion, the phonons' mean energy is 50 meV, and so the Huang–Rhys factor is 20. That makes the band 0.52 eV wide at half its height in the cold, and 0.61 eV at 300 K. The two states' parabolas cross 2.3 eV up, which is the classical barrier to capture without light. Any error in HSE06's gap passes into these energies. Stiff modes rule the phonons' mean energy, so the Huang–Rhys factor is a lower bound. In our tests in GaN, this method's emission peaks were 0.15 to 0.9 eV too low.", "By this method a hole also traps itself in the perfect crystal, by perhaps 0.26 eV, so no more than the rest of its depth binds it to the defect.", "O₂ is taken as no richer than at 1000 K and 1 bar, and all else is at 0 K. With the Fermi level less than 2.34 eV below the conduction-band bottom its energy is below zero, so it would form until it had pushed the Fermi level back.", "Only the nearest neighbours are listed, so longer bonds may be left out. HSE06 often makes so wide a gap too narrow, by a few tenths of an eV or, in the widest, by over 2 eV, so levels may lie further from one edge or both than is given, and one just inside the true gap may be missed. The edges' error also passes into the formation energies of charged states, and of those with a shallow or localised carrier."]}, "run_times": {"this_property": ["Our DFT code, r²SCAN single point (6 atoms, 144 k-points): 4 s on 4 vCPUs (AMD EPYC).", "Our DFT code, HSE06 single point with band energies (6 atoms, 81 k-points, bands at 1 k-point): 15 s on 16 vCPUs (AMD EPYC).", "Our DFT code, r²SCAN single point with band energies (6 atoms, 243 k-points, bands at 4 k-points): 5 s on 4 vCPUs (AMD EPYC).", "Our DFT code, r²SCAN DFPT Γ-point phonons, permittivity and Born charges with their ground state (6 atoms, 144 k-points, further k-points of its own for the field's response): 31 s on 4 vCPUs (AMD EPYC).", "pydefect, finite-size charge corrections, 18 runs: 1 to 3 s each on 4 vCPUs (AMD EPYC), summing to 37 s.", "Its runs, timed or not, include those on the perfect crystal, and any on an element, but not those behind its hull of competing phases."]}}